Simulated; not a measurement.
{"material": "amorphous InGaZnO₄", "defect": "Nb in place of In", "method": "These results are calculated by density functional theory, in the hybrid HSE06 unless a key names another functional. The film is modelled by 6 periodic cells, with no surface, which were chosen from 8 for a low energy and a wide gap. First the learned potential PET-MAD-S 1.6 quenched them from the melt at about 60 K/ps, with springs to keep hot anions from pairing. r²SCAN then aged each by keeping whichever of over 100 local disturbances lowered it, and r²SCAN+rVV10 relaxed it to zero stress. Plain r²SCAN then relaxed its atoms once more. Each site is a random In atom of a cell. The film only relaxes about the defect, and isn't melted or annealed with it, so an impurity that was there during growth may be bonded otherwise. Our plane-wave PAW DFT code relaxed each charge at fixed volume and spin, first in r²SCAN (500 eV) from distorted starts and from the neighbouring charges' structures, and then in HSE06 (450 eV) from the best of those, at the k-point (¼, ¼, ¼), with Γ too for the band edges. Spin–orbit coupling and zero-point motion are left out. Charged cells have Kumagai and Oba's correction, and vertical levels that of Gake et al., both in our own code, with the film's dielectric constants from perturbation theory in r²SCAN, at Γ in one to three of its cells.", "known_error": "In our tests, mostly on vacancies, H and main-group guests in oxides and nitrides, a site's thermodynamic level in HSE06 moved by 0.05 eV in VASP at the same structures (root mean square), by 0.2 in a cell four times as large, and by 0.2 with 60% more starts, which moved a mean of six sites by 0.1. Most hardly moved, and a few by 1 eV or more. Those starts moved HSE06's vertical levels by 0.4 eV, and formation energies in both HSE06 and r²SCAN by 0.2, apart from two sites in Si₃N₄. Where we compared them, HSE06's gaps of such cells lay from about 1.5 eV under measured ones (SiO₂ and AlN) to about 1 over (Nb₂O₅), so whether a level near an edge is in a real film's gap isn't settled.", "check_against_measurements": "In HSE06, eleven vertical levels in amorphous oxides were 0.9 eV from measured absorption, photoemission and detrapping energies (root mean square), which misses our bar of 0.6, though an absorption also has the attraction that these leave out. The error in a change was 1.2 eV, against 2.1 for predicting none. HSE06's thermodynamic levels in two silicate glasses failed against redox potentials in melts: under 80% of pairs were in order, and changes were worse than predicting none. A melt compensates each charge and these cells don't, and the errors follow the defect's charge, by about 1 eV for each unit.", "definitions": "A level is the Fermi level at which two relaxed charges are equal in energy, whatever barrier lies between them. A vertical level keeps the atoms of its first charge, and has no attraction between electron and hole. Each method's edges are its own highest filled and lowest empty levels of the same cell with nothing added. They can be tail states, and they and the film's own traps can lie on the miscoordinated atoms that a fast quench leaves. U is the level at which a charge gains an electron less that at which it loses one. It is given only at sites where every carrier is on or beside the defect, and the spin on the Nb changes in both steps with no bond between anions made or broken, so its mean needn't be the difference of the mean levels. A carrier counts as spread if under about half of it lies in a sphere of 15 atoms' volume. So small a cell can't hold a shallow, hydrogen-like state. A state with no unpaired electron is spin-restricted. Each method has its own state of each charge, which is the lowest that it found, except that one with a spread carrier has to be 0.7 eV lower to count, and one with a carrier trapped elsewhere 0.5 eV. Charges that weren't tried can be lower, as the film itself can trap further carriers. A bond is any contact within 0.45 Å of the covalent radii's sum that no third atom bridges at over 80°. Formation energies have the Fermi level at the method's own valence edge, and exchange atoms with bcc Nb and tetragonal In. They leave out what the glass itself gained, where undoing the defect shows a gain. If the Nb held all the change, its formal valence would be the charge plus 3. An atom's spin or share is that in its Voronoi cell.", "charges_tried": ["+2", "+1", "0", "−1"], "site": "4 of 6", "place_angstrom": [3.87, 2.98, 3.33], "bonds_of_the_In_that_was_there_in_r2scan": "O at 2.09, O at 2.12, O at 2.14, O at 2.17, O at 2.27, O at 2.41 Å", "the_host_cells_atoms_by_number_of_bonds_in_r2scan": {"Ga": {"4": 9, "5": 5, "6": 1}, "In": {"5": 5, "6": 10}, "O": {"3": 24, "4": 36}, "Zn": {"4": 11, "5": 4}}, "structure_before_relaxing_made_from_the_r2scan_host": {"lattice_angstrom": [[10.903, -0.011, -0.027], [-0.012, 10.698, -0.102], [-0.027, -0.1, 10.955]], "positions_angstrom": {"Ga1": [5.69, 5.49, 4.15], "Ga2": [9.83, 1.01, 4.79], "Ga3": [9.52, 4.23, 11.1], "Ga4": [4.11, -0.54, 3.29], "Ga5": [3.78, 9.61, 0.17], "Ga6": [2.34, 6.7, 9.95], "Ga7": [9.78, 8.36, 5.24], "Ga8": [8.16, 7.44, -0.08], "Ga9": [10.02, 4.22, 5.88], "Ga10": [1.46, 1.82, 6.13], "Ga11": [1.55, 4.39, 7.52], "Ga12": [-0.01, 6.71, 0.47], "Ga13": [7.14, 2.9, 5.71], "Ga14": [5.01, 8.21, 5.47], "Ga15": [5.27, 1.11, 8.09], "In16": [8.59, 1.51, 8.51], "In17": [2.72, 9.09, 8.07], "In18": [6.26, 4.55, 12.26], "In19": [7.21, 10.22, 10.59], "In20": [3.75, 6.66, 1.92], "In21": [1.58, 0.93, 1.96], "In22": [7.14, 10.53, 5.3], "In23": [9.68, 1.56, 0.81], "In24": [7.26, 4.57, 8.95], "In25": [11.16, 9.44, 10.3], "In26": [0.88, 8.36, 2.6], "In27": [9.12, 5.59, 3.28], "In28": [4.13, 5.8, 7.1], "In29": [4.2, 4.17, -1.23], "O30": [9.85, 7.59, 10.16], "O31": [3.21, 2.49, 10.66], "O32": [10.76, 5.06, 7.33], "O33": [8.02, 0.63, 1.49], "O34": [9.54, 3.87, 1.92], "O35": [7.96, 1.67, 4.49], "O36": [6.08, 3.6, 10.45], "O37": [9.01, 0.54, 6.68], "O38": [3.69, 0.23, 8.37], "O39": [5.23, 7.38, 3.78], "O40": [9.3, 10.7, 9.89], "O41": [10.69, 9.85, 1.39], "O42": [1.63, 2.57, 7.81], "O43": [3.7, 7.79, 6.78], "O44": [4.45, 4.93, 2.85], "O45": [3.91, 9.66, 4.97], "O46": [2.21, 10.51, 0.02], "O47": [7.72, 8.63, 1.25], "O48": [5.56, 3.63, 4.93], "O49": [2.52, 4.99, 6.0], "O50": [9.61, 8.48, 7.1], "O51": [2.04, 9.99, 3.12], "O52": [8.32, 4.37, 5.25], "O53": [5.74, 2.71, 2.07], "O54": [2.07, 6.73, 3.03], "O55": [0.3, 5.04, -0.19], "O56": [-0.04, 4.95, 4.36], "O57": [3.71, 8.11, 9.82], "O58": [3.05, 5.4, 11.16], "O59": [10.59, 1.43, 3.07], "O60": [8.25, 6.23, 7.98], "O61": [0.65, 8.06, 4.85], "O62": [8.11, 5.48, 10.88], "O63": [6.79, 0.59, 8.94], "O64": [1.24, 7.59, 8.7], "O65": [5.65, 6.68, 0.85], "O66": [0.68, 2.01, 0.3], "O67": [3.73, 1.06, 2.41], "O68": [1.96, 3.17, 2.44], "O69": [5.79, 6.15, 5.9], "O70": [6.55, 8.85, 6.33], "O71": [7.79, 3.18, 7.49], "O72": [5.41, 5.67, 8.77], "O73": [10.7, 2.55, 5.58], "O74": [2.7, 5.26, 8.66], "O75": [1.02, 10.36, 8.58], "O76": [4.71, 2.93, 8.02], "O77": [8.9, 2.84, 10.13], "O78": [7.13, 5.43, 2.98], "O79": [0.73, 0.15, 5.84], "O80": [7.06, 8.27, 9.62], "O81": [9.15, 9.87, 4.26], "O82": [2.93, 2.13, 5.09], "O83": [6.08, 10.27, 3.39], "O84": [8.66, 7.05, 4.75], "O85": [10.09, 7.01, 2.05], "O86": [5.94, 1.32, 6.31], "O87": [4.17, 8.82, 1.79], "O88": [1.47, 7.77, 0.44], "O89": [5.23, 10.69, 0.02], "Zn90": [7.69, 8.19, 7.76], "Zn91": [10.29, 6.86, 8.16], "Zn92": [1.55, 6.1, 4.72], "Zn93": [0.2, 3.35, 3.21], "Zn94": [1.78, 3.77, 0.58], "Zn95": [10.51, 10.23, 7.29], "Zn96": [5.43, 7.18, 9.97], "Zn97": [4.33, 2.7, 6.2], "Zn98": [8.96, 9.74, 2.29], "Zn99": [1.98, 9.57, 5.04], "Zn100": [7.74, 6.07, 6.13], "Zn101": [6.83, 1.35, 2.84], "Zn102": [2.18, 1.23, 9.48], "Zn103": [4.72, 1.74, 0.7], "Zn104": [6.16, 8.3, 2.34], "Nb105": [3.87, 2.98, 3.33]}}, "gap_in_hse06_ev": 2.78, "gap_in_r2scan_ev": 1.63, "levels": [{"charges": "+2/+1", "above_valence_edge_in_hse06_ev": null, "below_conduction_edge_in_hse06_ev": null, "notes_on_hse06": ["Here there is no value, as a carrier is spread over the cell at charge +1."]}, {"charges": "+1/0", "above_valence_edge_in_hse06_ev": null, "below_conduction_edge_in_hse06_ev": null, "notes_on_hse06": ["Here there is no value, as a carrier is spread over the cell at charge +1 and 0."]}, {"charges": "0/−1", "above_valence_edge_in_hse06_ev": null, "below_conduction_edge_in_hse06_ev": null, "notes_on_hse06": ["Here there is no value, as a carrier is spread over the cell at charge 0 and −1."]}], "states_in_hse06": [{"charge": "+2", "unpaired_electrons": 0, "lowest_of_the_charges_tried_at_fermi_levels": "throughout the gap", "formation_energy_in_r2scan_ev": -6.61, "correction_included_in_hse06_ev": 0.59, "bonds_of_the_added_Nb": "O at 1.82, O at 1.98, O at 1.98, O at 1.99, O at 2.10, O at 2.32 Å", "unpaired_electrons_tried_in_either_method": [0], "starts": {"HSE06": 1, "r²SCAN": 7}, "largest_force_ev_per_angstrom": 0.05, "relaxed_positions_of_atoms_that_moved_over_0.15_angstrom": {"In21": [1.43, 0.71, 2.02], "In23": [9.65, 1.54, 0.61], "O42": [1.78, 2.58, 7.74], "O44": [4.37, 4.85, 2.98], "O53": [5.52, 2.73, 2.17], "O59": [10.74, 1.41, 3.29], "O66": [0.63, 2.23, 0.82], "O67": [3.61, 1.18, 2.56], "O68": [2.22, 3.47, 2.61], "O73": [10.67, 2.5, 5.76], "O82": [2.96, 2.28, 5.01], "Zn93": [0.15, 3.3, 3.02], "Zn102": [2.33, 1.23, 9.31]}}, {"charge": "+1", "unpaired_electrons": 1, "carriers": "some spread over the cell", "bonds_of_the_added_Nb": "O at 1.82, O at 1.95, O at 1.99, O at 2.02, O at 2.09, O at 2.30 Å", "atoms_with_most_spin": [{"atom": "In17", "spin": 0.04, "from_the_added_atom_angstrom": 6.7, "bonds": "O at 2.07, O at 2.07, O at 2.18, O at 2.20, O at 2.23 Å"}], "unpaired_electrons_tried_in_either_method": [1], "starts": {"HSE06": 2, "r²SCAN": 8}, "largest_force_ev_per_angstrom": 0.018, "relaxed_positions_of_atoms_that_moved_over_0.15_angstrom": {"In21": [1.45, 0.72, 2.02], "In23": [9.68, 1.49, 0.56], "O36": [5.99, 3.51, 10.54], "O42": [1.81, 2.62, 7.73], "O53": [5.55, 2.71, 2.18], "O59": [10.79, 1.42, 3.32], "O66": [0.63, 2.25, 0.83], "O67": [3.61, 1.19, 2.6], "O68": [2.24, 3.49, 2.6], "O73": [10.66, 2.5, 5.8], "O82": [2.96, 2.31, 5.01], "Zn93": [0.16, 3.3, 3.0], "Zn102": [2.33, 1.25, 9.33], "Zn103": [4.85, 1.93, 0.48]}}, {"charge": "0", "unpaired_electrons": 0, "carriers": "some spread over the cell", "bonds_of_the_added_Nb": "O at 1.82, O at 1.94, O at 2.00, O at 2.03, O at 2.09, O at 2.28 Å", "other_minima": [{"uncorrected_energy_over_this_in_hse06_ev": 0.34, "unpaired_electrons": 2}], "unpaired_electrons_tried_in_either_method": [0, 2], "starts": {"HSE06": 4, "r²SCAN": 13}, "largest_force_ev_per_angstrom": 0.03, "relaxed_positions_of_atoms_that_moved_over_0.15_angstrom": {"In21": [1.45, 0.71, 2.03], "In23": [9.68, 1.5, 0.54], "O36": [5.99, 3.5, 10.55], "O42": [1.82, 2.61, 7.73], "O48": [5.47, 3.55, 4.82], "O53": [5.55, 2.7, 2.18], "O59": [10.81, 1.42, 3.34], "O66": [0.63, 2.27, 0.87], "O67": [3.61, 1.19, 2.61], "O68": [2.25, 3.51, 2.61], "O73": [10.65, 2.49, 5.82], "O82": [2.96, 2.3, 5.0], "Zn93": [0.16, 3.3, 2.98], "Zn102": [2.34, 1.25, 9.33], "Zn103": [4.87, 1.94, 0.46]}}, {"charge": "−1", "unpaired_electrons": 1, "carriers": "some spread over the cell", "bonds_of_the_added_Nb": "O at 1.96, O at 2.00, O at 2.02, O at 2.10, O at 2.12, O at 2.27 Å", "atoms_with_most_spin": [{"atom": "Nb105", "spin": 0.73}], "other_minima": [{"uncorrected_energy_over_this_in_hse06_ev": 0.47, "unpaired_electrons": 3}], "unpaired_electrons_tried_in_either_method": [1, 3], "starts": {"HSE06": 4, "r²SCAN": 14}, "largest_force_ev_per_angstrom": 0.017, "relaxed_positions_of_atoms_that_moved_over_0.15_angstrom": {"In21": [1.47, 0.78, 2.0], "O66": [0.68, 2.13, 0.59], "O67": [3.67, 1.15, 2.51], "O68": [2.13, 3.45, 2.6]}}]}